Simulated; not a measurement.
{"material": "perovskite SrTiO₃ with 1 Hf for Ti in 4 formula units, as a (001) film clamped to the lattice of LaNiO₃", "wanted": "its permittivity, soft modes and gap, as a capacitor's dielectric", "series": ["perovskite SrTiO₃ with 1 M for Ti in 4 formula units, as a (001) film clamped to the lattice of LaNiO₃: M changes", "perovskite SrTiO₃ with 1 Hf for Ti in 4 formula units, as a (001) film clamped to the lattice of an electrode: the electrode changes"], "method": "Plane-wave PAW DFT in VASP 6.6.1 (a patched build, r10), at 0 K and without spin, in a neutral periodic cell, Sr₄Ti₃HfO₁₂. It has a cutoff of 600 eV, mostly the GW potentials, a correction for Pulay stress, and 16 k-points, moved a quarter of a step off Γ. The learned potential PET-MAD searched for distortions from 33 shaken starts, and PBEsol relaxed its lowest minimum. Each functional relaxed the atoms and the lattice itself, and went on downhill wherever a vibration at Γ was unstable, alone or with a strain, whose stiffness was taken from the learned potential. So only distortions with this cell's period were tried. The film is a bulk cell with no surfaces, which can stretch and shear out of its plane. Its strain is counted from the stress-free cell's lattice in the same functional, made cubic at its own volume, and is positive in tension. The electrode gives only its lattice, which is relaxed in that functional without spin. The misfit is between the two crystals' lattices, each averaged to its ideal phase's symmetry. Force constants are by central differences: along all 57 directions in PBEsol, and along the soft and polar ones (14 in r²SCAN+rVV10 and 14 in the LDA) in the others, with PBEsol's between the rest. Optical permittivities and Born charges are by perturbation theory, which VASP doesn't have for meta-GGAs. So each permittivity that is labelled r²SCAN+rVV10 has that functional's structure and forces, but PBEsol's optical part and Born charges on that structure. For fields of 1 MV/cm, the atoms are relaxed at fixed strain under the field's forces on their zero-field Born charges, with the symmetry that the field leaves. Gaps are on a finer mesh through Γ. A hybrid's is for the r²SCAN+rVV10 structure, as PBEsol's gap there plus the hybrid's change from it on a coarse mesh. The dielectric-dependent hybrid is PBE0 with its share of exact exchange set to 1 over PBEsol's mean optical permittivity there.", "definitions": "Permittivities are relative and at fixed strain, for one domain with classical ions at 0 K, and have no part from moving walls, hopping defects or carriers. a, b and c are the conventional axes of the ideal perovskite structure, as this cell deforms them. Where it shears them, values along a, b and c are along the three perpendicular directions that lie nearest to them. A mean is a third of the trace. A numerical range is for every force constant being 0.1 eV/Å² stiffer or softer, and a permittivity is given as over a value where a direction that carries a dipole is too flat to resolve. The permittivity between two fields is the change in electric displacement over the change in field, each applied to the relaxed cell. An axis's soft mode is the lowest transverse vibration that gives at least a tenth of the ions' permittivity along it, or else the one that gives most. Where several give about a tenth, a slight change in the forces can change which that is. Even with no strain, a film's plane can split equal vibrations, and so their share. A negative frequency is an imaginary one. A polar distortion is one that allows a polarisation which the ions on their ideal sites wouldn't, and may be only a dopant's off-centring. Shifts are from the nearest ideal sites, less the anions' mean shift. Their polarisation has no part from the electrons, and includes that of the atoms that move around a dopant or vacancy, which isn't ferroelectricity. Space groups hold within 0.012 Å, and coordinations are Hoppe's effective ones. A cell's framework is the bonds of the cations on Ti's sites, up to 1.3 times each one's mean length. The cell counts as its phase while it keeps most of the ideal framework's bonds, gains few others, and keeps roughly its shape, so it may be tilted, distorted, or rebuilt around a dopant.", "known_errors": ["Against measurements, where the first method is judged by marks that were set beforehand. In these checks alone, a cell with any polar distortion counts as having a 1/ε of 0, since none of the measured crystals is ferroelectric.", "1/ε of titanates and KTaO₃ at room temperature, in r²SCAN+rVV10, PBEsol and the LDA: 5 values are off by a mean 46%, 61% and 32%, or with signs −43%, −61% and −12% (mark 20%). That misses. Scored again afterwards, with each polar cell's own permittivity: 5 values are off by a mean 36%, 42% and 32%, or with signs −33%, −41% and −12%.", "1/ε of rutile, titanates and BaZrO₃ under 50 K, in r²SCAN+rVV10, PBEsol and the LDA: 6 values are off by a mean 32%, 49% and 31%, or with signs −27%, −49% and −2.7% (mark 20%). That misses.", "1/ε between undoped oxides or their axes, in r²SCAN+rVV10, PBEsol and the LDA: 20 changes are off by 23%, 24% and 26% of their mean size (mark 50%); the sign is right in 20, 20 and 20 of 20 (mark 80%). That passes. Scored again afterwards, with each polar cell's own permittivity: 20 changes are off by 24%, 26% and 26% of their mean size; the sign is right in 20, 19 and 20 of 20.", "1/ε with doping or alloying, in rutile, perovskites and MgO, where Al in rutile has only a sign, in r²SCAN+rVV10, PBEsol and the LDA: 7 changes are off by 132%, 122% and 136% of their mean size (mark 50%); the sign is right in 8, 5 and 7 of 10 (mark 80%). That misses. Scored again afterwards, with each polar cell's own permittivity: 7 changes are off by 62%, 72% and 63% of their mean size; the sign is right in 8, 6 and 7 of 10.", "Whether a crystal, alloy or strained film is ferroelectric when cold, in r²SCAN+rVV10, PBEsol and the LDA: it's right in 17, 15 and 17 of 19 (mark 80%). That passes.", "Anatase's soft mode under strain, with no measurement on strained rutile, in r²SCAN+rVV10, PBEsol and the LDA: 3 changes are off by 113%, 121% and 62% of their mean size (mark 50%); the sign is right in 3, 3 and 3 of 3 (mark 100%). That misses.", "SrTiO₃'s permittivity between ±1 MV/cm at room temperature, from a fit that is probably extrapolated, and which of two directions in rutile a field lowers more, in r²SCAN+rVV10, PBEsol and the LDA: 1 value is off by 39%, 54% and 17%, or with signs 39%, 54% and 17% (mark 30%); the sign is right in 1, 1 and 1 of 1 (mark 100%). That misses.", "Undoped oxides' soft modes at room temperature, in r²SCAN+rVV10, PBEsol and the LDA: 11 values are off by a mean 17%, 27% and 15%, or with signs −14%, −27% and −9% (mark 15%). That misses.", "Lattice constants from rutile to RuO₂, IrO₂ and SnO₂, in r²SCAN+rVV10, PBEsol and the LDA: 6 changes are off by 10%, 17% and 16% of their mean size (mark 20%); the sign is right in 6, 6 and 6 of 6 (mark 100%). That passes.", "Undoped oxides' lattice constants at room temperature, in r²SCAN+rVV10, PBEsol and the LDA: 12 values are off by a mean 0.2%, 0.3% and 1.2%, or with signs −0.2%, −0.3% and −1.2% (mark 0.5%). That passes.", "Undoped oxides' optical permittivity, which for the first method is PBEsol's on its structure, in r²SCAN+rVV10, PBEsol and the LDA: 7 values are off by a mean 15%, 16% and 15%, or with signs 15%, 16% and 15% (mark 10%). That misses.", "Undoped oxides' gaps, mostly optical ones, in HSE06, the dielectric-dependent hybrid, r²SCAN+rVV10, PBEsol and the LDA: 18 values are off by a mean 8%, 6%, 29%, 42% and 40%, or with signs −2.6%, 3.0%, −29%, −42% and −40% (mark 10%); 11 changes are off by 38%, 20%, 38%, 48% and 43% of their mean size (mark 50%); the sign is right in 10, 11, 10, 9 and 10 of 11 (mark 80%). That passes.", "Undoped SrTiO₃ is slightly ferroelectric here in r²SCAN+rVV10 and PBEsol, but not in the LDA, so a change that undoes this can raise its permittivity. The real crystal isn't polar even when cold, because of its ions' quantum motion, which is left out here.", "A ferroelectric cell's permittivity is that of one frozen domain. So a dopant or strain that makes it more polar can lower it here, and yet raise it at room temperature, by bringing the Curie point nearer. No such permittivity has a check against measurements.", "A finer k-mesh moved a soft mode's force constant by up to 0.1 eV/Å² in rutile, anatase and SrTiO₃, which is about 3% of a permittivity of 100, and 30% of one of 1,000. Equivalent axes can differ by as much. Four cases were repeated whole on finer meshes, which moved their gaps by under 1%.", "In the first 63 repeats in Quantum ESPRESSO, with other potentials, PBEsol's 1/ε differed by a median 3%. Soft crystals differed more: KTaO₃'s permittivity was about 330 here and 2,500 there, and BaO's 109 and 75.", "A doped cell is one arrangement, and not an average over them. So the arrangement, and the cell's shape, can decide the sign of a change, and of a trend with the share.", "The learned potential slightly favours polar forms. Of the first 135 cells that were searched again from another seed, two ended lower, by 1 and 4 meV per formula unit. "], "doubts": ["Some of these results are doubtful; see the notes after them."], "static_permittivity_normal_to_the_film": {"r²SCAN+rVV10": 39.9, "PBEsol": 42.1, "LDA": 39.6}, "static_permittivity_along_a_b_c": {"r²SCAN+rVV10": [52.6, 52.6, 39.9], "PBEsol": [58.3, 58.3, 42.1], "LDA": [48.5, 48.5, 39.6]}, "mean_static_permittivity": {"r²SCAN+rVV10": 48.4, "PBEsol": 52.9, "LDA": 45.5}, "optical_permittivity_along_a_b_c": {"PBEsol on the r²SCAN+rVV10 structure": [5.68, 5.68, 5.26], "PBEsol": [5.67, 5.67, 5.25], "LDA": [5.72, 5.72, 5.33]}, "normal to the film": {"static_permittivity's_numerical_range": {"r²SCAN+rVV10": [39.1, 40.8], "PBEsol": [41.2, 43.1], "LDA": [38.8, 40.4]}, "permittivity_between_fields_of_±1_MV_per_cm": {"r²SCAN+rVV10": 39.9, "PBEsol": 42.0, "LDA": 39.6}, "polarisation_gained_in_each_field_uC_per_cm2": {"r²SCAN+rVV10": [3.29, 3.59], "PBEsol": [3.43, 3.83], "LDA": [3.27, 3.57]}, "energy_stored_in_each_field_J_per_cm3": {"r²SCAN+rVV10": [1.6, 1.85], "PBEsol": [1.67, 1.93], "LDA": [1.61, 1.81]}}, "soft_mode_along_a_b_c_per_cm": {"r²SCAN+rVV10": [200, 200, 130], "PBEsol": [138, 138, 126], "LDA": [208, 208, 131]}, "its_share_of_the_ions'_permittivity": {"r²SCAN+rVV10": [0.59, 0.59, 0.16], "PBEsol": [0.13, 0.13, 0.37], "LDA": [0.6, 0.6, 0.27]}, "the_cell's_lowest_and_highest_optical_vibration_per_cm": {"PBEsol": [100, 865]}, "gap_eV": {"r²SCAN+rVV10": 2.67, "PBEsol": 2.26, "LDA": 2.21, "HSE06": 3.83, "dielectric-dependent hybrid": 3.93}, "dielectric-dependent_hybrid's_share_of_exact_exchange": 0.181, "space_group": {"r²SCAN+rVV10": "P4, with a polar distortion", "PBEsol": "P4, with a polar distortion", "LDA": "P4, with a polar distortion"}, "a_b_c_A": {"r²SCAN+rVV10": [3.806, 3.806, 4.094], "PBEsol": [3.796, 3.796, 4.097], "LDA": [3.759, 3.759, 4.057]}, "angles_deg": {"r²SCAN+rVV10": [90.0, 90.0, 90.0], "PBEsol": [90.0, 90.0, 90.0], "LDA": [90.0, 90.0, 90.0]}, "volume_per_formula_unit_A3": {"r²SCAN+rVV10": 59.29, "PBEsol": 59.02, "LDA": 57.31}, "mean_polar_shift_of_Ti_along_a_b_c_A": {"r²SCAN+rVV10": [0.0, 0.0, 0.125], "PBEsol": [0.0, 0.0, 0.134], "LDA": [0.0, 0.0, 0.119]}, "polarisation_of_the_ions'_shifts_by_formal_charges_uC_per_cm2": {"r²SCAN+rVV10": 14.5, "PBEsol": 15.5, "LDA": 13.9}, "mean_angle_at_the_anions_that_join_octahedra_deg": {"r²SCAN+rVV10": 165.9, "PBEsol": 164.8, "LDA": 164.3}, "as_a_film": {"normal_along_a_b_c": [0.0, 0.0, 1.0], "electrode's_a_A": {"r²SCAN+rVV10": [3.806], "PBEsol": [3.796], "LDA": [3.759]}, "strain_of_a_that_sets_the_plane_percent": {"r²SCAN+rVV10": [-3.55], "PBEsol": [-3.71], "LDA": [-3.69]}, "mean_stress_in_the_plane_GPa": {"r²SCAN+rVV10": -10.5, "PBEsol": -10.1, "LDA": -11.1}, "energy_over_the_stress-free_cell_meV_per_formula_unit": {"r²SCAN+rVV10": 116.8, "PBEsol": 115.1, "LDA": 122.4}}, "what_explains_them_in_r²SCAN+rVV10": {"by_element": {"Sr": {"mean_bond_A": 2.673, "shortest_bond_A": 2.515, "coordination": 10.1, "largest_shift_A": 0.12, "mean_PBEsol_born_charge_along_a_b_c_e": [2.47, 2.47, 2.68]}, "Hf": {"mean_bond_A": 2.042, "shortest_bond_A": 2.02, "coordination": 5.9, "largest_shift_A": 0.04, "mean_PBEsol_born_charge_along_a_b_c_e": [6.4, 6.4, 6.04]}, "Ti": {"mean_bond_A": 1.92, "shortest_bond_A": 1.843, "coordination": 5.6, "largest_shift_A": 0.18, "mean_PBEsol_born_charge_along_a_b_c_e": [6.94, 6.94, 5.46]}, "O": {"largest_shift_A": 0.46, "mean_PBEsol_born_charge_along_a_b_c_e": [-3.09, -3.09, -2.76]}}, "framework's_bonds": {"ideal": 24, "lost": 0, "new": 0}, "valence_edge": {"over_the_mean_potential_at_the_oxygen_cores_eV": 121.97, "elements'_shares": {"O": 0.96}}, "conduction_edge": {"over_the_mean_potential_at_the_oxygen_cores_eV": 124.64, "elements'_shares": {"Ti": 0.96}}}, "changes": {"from": "perovskite SrTiO₃ with 1 Hf for Ti in 4 formula units, as a (001) film at 0% biaxial strain", "1000 over the static permittivity normal to the film": {"r²SCAN+rVV10": 5.6, "PBEsol": 4.3, "LDA": 9.5, "methods_agree_on_the_sign": "yes"}, "1000 over the mean static permittivity": {"r²SCAN+rVV10": 8.9, "PBEsol": 5.5, "LDA": 13.3, "methods_agree_on_the_sign": "yes"}, "the permittivity between fields of ±1 MV/cm normal to the film": {"r²SCAN+rVV10": -17.3, "PBEsol": -12.2, "LDA": -151.4, "methods_agree_on_the_sign": "yes"}, "the gap, in eV": {"r²SCAN+rVV10": 0.02, "PBEsol": -0.09, "LDA": 0.02, "HSE06": 0.04, "dielectric-dependent hybrid": 0.03, "methods_agree_on_the_sign": "no"}}, "r²SCAN+rVV10_structure": {"cell_A": [[3.806, 3.806, 0.0], [3.806, -3.806, 0.0], [0.0, 0.0, -8.188]], "fractional_positions": {"Sr": "0.0000 0.0000 0.4889; 0.0000 0.0000 0.0049; 0.5000 0.5000 0.4889; 0.5000 0.5000 0.0049", "Hf": "0.0000 0.5000 0.7487", "Ti": "0.0000 0.5000 0.2485; 0.5000 0.0000 0.7319; 0.5000 0.0000 0.2357", "O": "0.0000 0.5000 0.4958; 0.0000 0.5000 0.0087; 0.1988 0.1818 0.7539; 0.5000 0.0000 0.5038; 0.2798 0.2799 0.2534; 0.5000 0.0000 0.0106; 0.3182 0.6988 0.7539; 0.2201 0.7798 0.2534; 0.6818 0.3012 0.7539; 0.8012 0.8182 0.7539; 0.7799 0.2202 0.2534; 0.7202 0.7201 0.2534"}}, "notes_on_the_results": {"doubts": ["The dopants have one of several orientations to the film, the same at every strain. In the stress-free cell, PBEsol's permittivity is 52.7 normal to this plane, and 52.7 to 120 over the planes that are equivalent without dopants or distortions.", "In r²SCAN+rVV10, PBEsol and the LDA the cell is polar, so its permittivity may be a frozen ferroelectric's, and far from that at room temperature."]}, "run_times": ["a search with the learned potential PET-MAD, 3 runs (20 atoms): 65 to 127 s each on 16 vCPUs (AMD EPYC, Intel Xeon).", "PBEsol relaxation in VASP, 6 runs (20 atoms): 138 to 2,521 s each on 16 vCPUs (AMD EPYC, Intel Xeon).", "PBEsol forces on displaced atoms in VASP, 9 runs (20 atoms): 642 to 1,220 s each on 16 vCPUs (AMD EPYC, Intel Xeon).", "r²SCAN+rVV10 relaxation in VASP, 6 runs (20 atoms): 624 to 6,905 s each on 16 vCPUs (AMD EPYC, Intel Xeon).", "PBEsol permittivity and Born charges by perturbation theory in VASP, 3 runs (20 atoms): 616 to 750 s each on 16 vCPUs (AMD EPYC).", "r²SCAN+rVV10 forces on displaced atoms in VASP, 12 runs (20 atoms): 606 to 1,258 s each on 16 vCPUs (AMD EPYC, Intel Xeon).", "r²SCAN+rVV10 relaxation under constant forces in VASP, 2 runs (20 atoms): 707 to 880 s each on 16 vCPUs (AMD EPYC, Intel Xeon).", "r²SCAN+rVV10 levels on a fine mesh in VASP (20 atoms): 453 s on 16 vCPUs (AMD EPYC).", "PBEsol relaxation under constant forces in VASP, 2 runs (20 atoms): 161 to 254 s each on 16 vCPUs (AMD EPYC).", "PBEsol levels on a fine mesh in VASP, 3 runs (20 atoms): 221 to 279 s each on 16 vCPUs (AMD EPYC).", "LDA relaxation in VASP, 3 runs (20 atoms): 283 to 3,350 s each on 16 vCPUs (AMD EPYC).", "LDA forces on displaced atoms in VASP, 5 runs (20 atoms): 165 to 592 s each on 16 vCPUs (AMD EPYC, Intel Xeon).", "LDA permittivity and Born charges by perturbation theory in VASP (20 atoms): 518 s on 16 vCPUs (AMD EPYC).", "LDA relaxation under constant forces in VASP, 2 runs (20 atoms): 126 to 243 s each on 16 vCPUs (AMD EPYC, Intel Xeon).", "LDA levels on a fine mesh in VASP (20 atoms): 174 s on 16 vCPUs (AMD EPYC).", "HSE06 single point in VASP, 2 runs (20 atoms): 544 to 549 s each on 32 vCPUs (AMD EPYC).", "dielectric-dependent hybrid single point in VASP (20 atoms): 495 s on 32 vCPUs (AMD EPYC)."]}